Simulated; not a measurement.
{"material": "amorphous SiO₂/largely crystalline HfO₂ with an oxide layer of 50% Al and 50% Ba", "family": "dipole layers between amorphous silica and largely crystalline hafnia", "design": {"dopant": "Ba", "codopant": "Al", "share": 50}, "added_cations_1e14_per_cm2": {"Al": 3.63, "Ba": 3.63}, "method": "Learned potentials made this structure. NEP89 quenched the two films, and PET-MAD relaxed them, and then, with every mass set to 25 u, melted the middle of the stack at 5000 K, held it at 3200 K for 4.5 ps, cooled it to 1400 K in 9 ps and then to 100 K, and relaxed it. r²SCAN at 500 eV (PAW, Γ point, dipole correction) then relaxed it for up to 12 steps, towards 0.12 eV/Å. Atoms tagged 0 stayed where the potentials put them, and those tagged 2 moved as one body. The undoped stacks' and crystalline oxides' values were calculated beforehand in the DFT code, with the same PAW files. A threshold shift is the vacuum step of a blank, which is the same stack with a layer of HfO₂, less this stack's.", "check_against_measurements": "This method missed its check: for six elements, differences between mean shifts were 0.32 V off, where 0.25 was allowed and predicting no change gives 0.44. That supports a large change's direction, and not its size. The other quantities are unchecked. Measured with Al alone, in other stacks: +40 mV for each 10¹⁴/cm² (Suarez-Segovia et al., IEEE Electron Device Letters), and +0.12 V for 0.56 nm of its oxide (Zheng et al., IEEE Transactions on Electron Devices, 2022). No measured shift was compared for Ba.", "limits": "There is no silicon channel, gate metal or fixed charge, and the layer was put at the interface by hand. The potentials have no explicit long-range electrostatics. PET-MAD's energies favour large dipoles more than r²SCAN's do, so it probably exaggerates differences between layers. The slab's free faces can set its gap. The melt's height is fixed by an assumed volume for each oxide, which the added thickness mostly repeats.", "note": "This is one small glass. Its step scatters from glass to glass by 0.6 to 1.2 V, depending on the layer, so only the mean of many is a prediction. A state's shares are as the DFT code divides it among the atoms, and another division would give other shares.", "zero_of_the_shifts": "The blank only adds HfO₂ to HfO₂, which should shift nothing, yet its vacuum step lies 0.26 ± 0.05 V from that of the stack with no layer, for an unknown cause. So the zero of these shifts is unsure by about that much, and those from the blank were mostly more negative than the measured ones.", "threshold_shift_of_all_cells_V": {"mean": -0.695, "standard_error": 0.081, "cells": 128, "mean_from_the_stack_with_no_layer": -0.43}, "r2SCAN": {"vacuum_step_hafnia_less_silica_eV": 0.295, "slab_gap_eV": 4.063, "highest_filled_state_shares": {"Si": 0.0, "O": 0.94, "Hf": 0.04, "Ba": 0.01, "Al": 0.0}, "lowest_empty_state_shares": {"Si": 0.24, "O": 0.72, "Hf": 0.0, "Ba": 0.04, "Al": 0.0}, "threshold_shift_V": -1.668, "largest_force_left_eV_per_angstrom": 0.091, "dopants": {"Al": {"effective_coordination_number": 4.1, "oxygen_bond_angstrom": 1.784, "share_of_its_oxygens_on_Si": 0.25, "share_of_its_oxygens_on_Hf": 0.69}, "Ba": {"effective_coordination_number": 5.31, "oxygen_bond_angstrom": 2.69, "share_of_its_oxygens_on_Si": 0.6, "share_of_its_oxygens_on_Hf": 0.45}}, "Si_O_Si_bridges": 43, "oxygens_on_one_Si": 11, "O_O_bonds": 0}, "structure_from_the_learned_potentials": {"cell_angstrom": [10.5, 10.5, 29.0], "elements": "Si Si Si O Si O Si O O O O Si Si Si Si O O Si O Si Si O O Si O Si O O Si O O Si O Si O Si Si O Si Si Si O O O O O O O O Si O O O O Si O O O O O O O O O O O O O O O O O O Hf Hf O O O O O O O O O Hf O O O O O O O O Hf O O O Hf O Hf O O Hf O Hf Hf Hf O O O Hf O O Hf Hf O O Hf O O Hf Hf O O O Hf Hf O O Hf Hf O Hf O O O O Hf Hf O O Hf O O O Ba Ba Al O Ba O O Ba O O Al Al O O Al O O", "tags": "101111000111011101011101101001101000010001110000010101001001000001010111211112112111222122212111221211221122222222112222112121111211212112121221111111111111111111", "positions_angstrom": [[4.066, 5.559, 13.592], [4.583, 10.281, 6.175], [4.488, 5.963, 10.593], [3.731, 10.371, 12.324], [0.252, 9.561, 11.317], [8.294, 3.775, 10.143], [7.96, 3.932, 8.561], [3.571, 0.845, 5.417], [2.392, 4.998, 7.679], [2.233, 1.848, 13.188], [5.673, 6.822, 9.763], [9.19, 3.248, 13.5], [2.43, 1.911, 5.934], [2.804, 1.002, 11.691], [5.033, 2.87, 10.53], [3.008, 0.743, 9.94], [4.439, 0.126, 7.778], [1.79, 3.212, 13.93], [9.932, 1.533, 7.433], [9.121, 8.002, 12.019], [8.09, 2.317, 10.862], [4.201, 6.386, 12.128], [4.771, 2.489, 8.956], [3.508, 10.075, 16.77], [5.087, 4.473, 10.573], [3.667, 1.329, 8.58], [3.153, 6.304, 9.762], [2.744, 3.464, 5.506], [8.448, 7.494, 6.732], [0.251, 8.229, 12.424], [9.315, 9.386, 17.904], [3.612, 7.319, 6.462], [2.774, 4.505, 13.579], [7.721, 10.218, 5.993], [0.664, 5.128, 5.813], [2.115, 6.365, 8.511], [6.062, 6.389, 8.201], [8.874, 2.216, 12.249], [2.249, 4.91, 6.054], [8.604, 1.15, 8.287], [9.87, 1.815, 5.83], [3.898, 2.369, 11.54], [0.438, 8.923, 9.831], [9.091, 7.173, 10.604], [9.361, 3.34, 5.492], [0.924, 1.578, 5.365], [7.606, 2.42, 8.102], [9.434, 7.773, 8.01], [8.337, 8.736, 5.691], [10.141, 7.557, 9.414], [4.711, 6.505, 7.34], [6.35, 9.911, 13.167], [7.852, 10.403, 7.606], [9.092, 9.627, 11.598], [9.651, 4.77, 6.236], [9.295, 4.494, 7.808], [0.677, 6.358, 9.2], [6.132, 10.405, 5.648], [3.072, 6.178, 5.406], [8.303, 4.547, 13.309], [4.128, 8.732, 5.876], [7.008, 7.414, 7.426], [8.808, 6.131, 5.901], [6.715, 4.896, 8.19], [2.352, 7.602, 7.472], [1.17, 0.295, 11.659], [8.712, 0.802, 5.25], [3.694, 6.625, 14.769], [2.51, 1.845, 7.561], [8.724, 1.116, 9.903], [1.895, 6.697, 17.981], [0.284, 3.653, 13.434], [8.821, 1.754, 23.677], [9.13, 3.588, 19.442], [9.206, 0.063, 19.498], [4.86, 5.465, 19.959], [5.472, 4.85, 13.828], [8.791, 3.505, 21.722], [4.383, 9.284, 15.685], [2.461, 2.414, 18.766], [1.137, 8.74, 23.75], [6.357, 7.498, 15.112], [5.211, 3.541, 18.233], [7.41, 7.256, 18.079], [4.946, 5.242, 22.206], [8.825, 8.747, 23.686], [8.788, 10.494, 21.73], [7.657, 5.108, 19.535], [6.066, 3.496, 21.91], [3.576, 1.747, 23.688], [8.794, 7.005, 21.721], [4.697, 1.691, 20.103], [0.821, 6.999, 21.921], [6.05, 1.62, 18.311], [1.158, 0.123, 18.719], [10.122, 5.346, 20.121], [3.577, 8.738, 23.677], [7.535, 6.996, 23.303], [4.571, 8.762, 20.033], [10.201, 5.251, 22.208], [2.369, 5.114, 19.725], [0.38, 8.391, 16.195], [7.53, 3.5, 23.303], [3.542, 6.976, 21.728], [0.824, 8.584, 18.24], [8.686, 6.9, 19.6], [10.201, 8.746, 22.219], [3.536, 10.499, 21.732], [3.537, 3.487, 21.723], [3.575, 5.234, 23.683], [10.202, 1.748, 22.215], [1.134, 1.749, 23.745], [1.132, 5.248, 23.74], [7.533, 10.498, 23.311], [7.262, 5.622, 14.621], [2.399, 0.591, 16.174], [0.814, 3.498, 21.924], [2.286, 10.494, 23.32], [6.386, 8.744, 23.734], [0.815, 10.496, 21.937], [1.213, 1.986, 17.329], [6.165, 5.428, 18.131], [6.38, 5.247, 23.732], [8.987, 6.362, 15.403], [8.822, 5.255, 23.673], [3.73, 3.577, 19.65], [8.796, 7.975, 16.558], [8.823, 2.449, 14.843], [2.891, 8.973, 17.772], [2.285, 6.99, 23.313], [3.446, 7.03, 19.406], [7.338, 0.493, 19.283], [4.945, 1.748, 22.212], [9.845, 8.666, 20.13], [6.383, 1.753, 23.735], [6.674, 1.344, 16.417], [10.01, 6.774, 18.127], [4.953, 8.742, 22.21], [3.197, 10.218, 19.641], [6.06, 10.497, 21.926], [9.938, 1.859, 20.086], [2.285, 3.494, 23.311], [6.067, 6.992, 21.912], [7.918, 2.859, 18.05], [4.393, 0.396, 17.89], [5.586, 9.536, 10.939], [0.221, 10.44, 14.613], [4.733, 7.543, 15.897], [1.658, 3.066, 15.549], [5.075, 1.233, 14.2], [2.05, 8.493, 19.989], [4.695, 6.783, 17.545], [1.048, 6.044, 15.429], [7.951, 7.546, 12.987], [8.416, 9.33, 15.15], [0.883, 5.434, 18.794], [8.312, 2.021, 16.475], [6.78, 4.896, 16.348], [6.452, 2.132, 11.004], [7.161, 8.766, 14.103], [9.865, 1.341, 16.996], [0.212, 3.898, 18.085]]}, "structure_after_r2SCAN": {"cell_angstrom": [10.5, 10.5, 29.0], "elements": "Si Si Si O Si O Si O O O O Si Si Si Si O O Si O Si Si O O Si O Si O O Si O O Si O Si O Si Si O Si Si Si O O O O O O O O Si O O O O Si O O O O O O O O O O O O O O O O O O Hf Hf O O O O O O O O O Hf O O O O O O O O Hf O O O Hf O Hf O O Hf O Hf Hf Hf O O O Hf O O Hf Hf O O Hf O O Hf Hf O O O Hf Hf O O Hf Hf O Hf O O O O Hf Hf O O Hf O O O Ba Ba Al O Ba O O Ba O O Al Al O O Al O O", "tags": "101111000111011101011101101001101000010001110000010101001001000001010111211112112111222122212111221211221122222222112222112121111211212112121221111111111111111111", "positions_angstrom": [[4.271, 5.669, 13.545], [4.583, 10.281, 6.175], [4.514, 5.99, 10.57], [3.754, 10.381, 12.373], [0.339, 9.534, 11.272], [8.346, 3.813, 10.12], [7.96, 3.932, 8.561], [3.571, 0.845, 5.417], [2.392, 4.998, 7.679], [2.242, 1.956, 13.034], [5.689, 6.84, 9.739], [9.41, 3.447, 13.361], [2.43, 1.911, 5.934], [2.864, 1.017, 11.693], [5.106, 2.882, 10.513], [3.025, 0.763, 9.947], [4.439, 0.126, 7.778], [1.944, 3.355, 13.78], [9.932, 1.533, 7.433], [9.18, 8.03, 11.972], [8.183, 2.363, 10.858], [4.323, 6.504, 12.083], [4.771, 2.489, 8.956], [3.863, 10.266, 16.597], [5.079, 4.49, 10.556], [3.667, 1.329, 8.58], [3.161, 6.32, 9.76], [2.744, 3.464, 5.506], [8.448, 7.494, 6.732], [0.316, 8.204, 12.359], [9.7, 9.544, 17.723], [3.612, 7.319, 6.462], [3.012, 4.584, 13.463], [7.721, 10.218, 5.993], [0.664, 5.128, 5.813], [2.115, 6.365, 8.511], [6.062, 6.389, 8.201], [9.033, 2.314, 12.206], [2.249, 4.91, 6.054], [8.604, 1.15, 8.287], [9.87, 1.815, 5.83], [4.038, 2.32, 11.542], [0.52, 8.892, 9.781], [9.111, 7.176, 10.574], [9.361, 3.34, 5.492], [0.924, 1.578, 5.365], [7.606, 2.42, 8.102], [9.434, 7.773, 8.01], [8.337, 8.736, 5.691], [10.166, 7.549, 9.399], [4.711, 6.505, 7.34], [6.522, 10.092, 13.113], [7.852, 10.403, 7.606], [9.187, 9.639, 11.517], [9.651, 4.77, 6.236], [9.295, 4.494, 7.808], [0.673, 6.327, 9.175], [6.132, 10.405, 5.648], [3.072, 6.178, 5.406], [8.482, 4.706, 13.107], [4.128, 8.732, 5.876], [7.008, 7.414, 7.426], [8.808, 6.131, 5.901], [6.715, 4.896, 8.19], [2.352, 7.602, 7.472], [1.247, 0.262, 11.638], [8.712, 0.802, 5.25], [3.902, 6.732, 14.718], [2.51, 1.845, 7.561], [8.772, 1.149, 9.891], [2.277, 6.886, 17.837], [0.489, 3.894, 13.235], [9.289, 1.962, 23.488], [9.533, 3.792, 19.288], [9.626, 0.266, 19.294], [5.292, 5.65, 19.794], [5.686, 4.978, 13.739], [9.259, 3.712, 21.534], [4.72, 9.452, 15.514], [2.866, 2.633, 18.565], [1.605, 8.948, 23.561], [6.557, 7.627, 15.019], [5.598, 3.732, 18.049], [7.79, 7.441, 17.921], [5.414, 5.45, 22.018], [9.293, 8.954, 23.497], [9.256, 10.701, 21.542], [8.079, 5.318, 19.373], [6.534, 3.703, 21.721], [4.044, 1.954, 23.5], [9.262, 7.212, 21.532], [5.129, 1.895, 19.913], [1.289, 7.206, 21.732], [6.424, 1.8, 18.156], [1.541, 0.313, 18.504], [10.546, 5.554, 19.944], [4.045, 8.945, 23.488], [8.003, 7.203, 23.114], [5.01, 8.957, 19.824], [10.669, 5.458, 22.019], [2.784, 5.308, 19.566], [0.721, 8.538, 16.008], [7.998, 3.708, 23.114], [4.01, 7.184, 21.54], [1.209, 8.756, 18.057], [9.099, 7.104, 19.427], [10.669, 8.953, 22.031], [4.004, 10.707, 21.543], [4.005, 3.694, 21.534], [4.043, 5.441, 23.494], [10.67, 1.956, 22.026], [1.603, 1.956, 23.556], [1.6, 5.456, 23.552], [8.001, 10.705, 23.122], [7.51, 5.808, 14.471], [2.761, 0.789, 15.999], [1.282, 3.706, 21.735], [2.754, 10.701, 23.131], [6.854, 8.951, 23.546], [1.283, 10.703, 21.748], [1.546, 2.121, 17.222], [6.569, 5.605, 17.986], [6.848, 5.454, 23.543], [9.26, 6.54, 15.19], [9.29, 5.462, 23.485], [4.138, 3.77, 19.468], [9.142, 8.135, 16.402], [9.166, 2.716, 14.76], [3.267, 9.14, 17.575], [2.753, 7.197, 23.125], [3.854, 7.207, 19.255], [7.755, 0.68, 19.09], [5.413, 1.955, 22.024], [10.294, 8.864, 19.929], [6.851, 1.96, 23.547], [7.022, 1.559, 16.248], [10.386, 6.926, 17.925], [5.421, 8.949, 22.021], [3.627, 10.378, 19.482], [6.529, 10.704, 21.737], [10.376, 2.063, 19.885], [2.753, 3.702, 23.123], [6.535, 7.2, 21.723], [8.266, 3.075, 17.933], [4.767, 0.581, 17.704], [5.566, 9.484, 11.041], [0.455, 10.622, 14.509], [4.96, 7.696, 15.802], [1.834, 3.189, 15.384], [5.315, 1.475, 14.117], [2.476, 8.705, 19.815], [5.053, 6.934, 17.426], [1.283, 6.118, 15.369], [7.971, 7.647, 12.914], [8.656, 9.462, 15.003], [1.293, 5.612, 18.637], [8.648, 2.253, 16.364], [7.147, 5.033, 16.196], [6.544, 2.201, 10.992], [7.311, 8.941, 14.061], [10.164, 1.514, 16.909], [0.602, 4.092, 17.92]]}, "run_times": ["melt and quench of 2 cells with the learned potential PET-MAD, 64 runs (162 atoms): 2,515 to 5,271 s each on 4 vCPUs (AMD EPYC, Intel Xeon).", "r²SCAN relaxation, 128 runs (162 atoms): 84 to 915 s each on 16 vCPUs (AMD EPYC, Intel Xeon).", "HSE06 single point, 4 runs (162 atoms): 379 to 1,149 s each on 16 vCPUs (AMD EPYC, Intel Xeon)."]}